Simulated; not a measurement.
{"formula": "Mg2Ni6B", "space_group": "Fm-3m", "property": "Bader charges", "method": {"name": "r²SCAN, with Bader's analysis of the density", "program": "our DFT code", "known_error": "In our tests on over 100 crystals, our DFT code's and VASP's mean charges of an element differed by 0.01 e in the median, and by about 0.3 e at most, in perchlorates, where our DFT code's match a calculation with all the electrons."}, "notes": ["A Bader charge is not an oxidation state: in a salt it's usually smaller, and in an alloy it also counts how the atoms share the space.", "Our own script averages the atoms' charges, and gives any maximum of the density on a bond between two like atoms of a non-metal or metalloid to those atoms.", "Electrons between the atoms, as in an electride, count as an atom's unless the density has a maximum there."], "caution": "The crystal's structure or ground state is in some doubt; see the notes after the results.", "structure": {"cell": {"a": 7.384}, "sites": [["Mg", "8c", 0.25, 0.25, 0.25], ["Ni", "24e", 0.2618, 0, 0], ["B", "4a", 0, 0, 0]], "relaxed_in": "r²SCAN", "starting_structure": "a calculated one from the Alexandria database"}, "values": {"mean_charges_e": {"Mg": 1.6, "Ni": -0.48, "B": -0.32}, "mean_basin_volumes_Å3": {"Mg": 5.0, "Ni": 13.9, "B": 7.4}}, "ground_state": {"method": "r²SCAN", "program": "our DFT code", "energy_above_hull_meV_per_atom": 8, "magnetic_order": "ferromagnetic", "kind_of_order_is_decided_in_this_method": false}, "notes_on_the_results": {"notes": ["The remaining notes are on the crystal's structure and ground state.", "The magnetic order is undecided, since the lowest states are too close to rank with confidence. DFT often gives a metal weak moments that the real one lacks, so this one's may not be real."]}, "run_times": {"this_property": ["Our DFT code, r²SCAN single point with Bader charges (9 atoms, 1,024 k-points, spin-polarised): 61 s on 4 vCPUs (AMD EPYC)."]}}